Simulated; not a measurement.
{"formula": "NiScIO6", "space_group": "P-31c", "property": "electric field gradients and quadrupole couplings", "method": {"name": "r²SCAN", "program": "our DFT code", "known_error": "In our tests on 74 crystals, none a known magnet or with a U, 83 quadrupole couplings lay typically 10% from the measured ones, but small ones can be far off, and in four salts with nearly degenerate d orbitals Fe's Mössbauer splittings were mostly 1.6 to 3 times too large."}, "notes": ["The gradients are for atoms at rest. Vzz is the tensor's principal value of largest size. A coupling is the size of eQVzz/h, for the isotope's tabulated quadrupole moment Q (Stone, IAEA, INDC(NDS)-0833, 2021).", "Spin–orbit coupling is left out, which can move the gradients at and beside I. In our tests it moved some heavy elements' by next to nothing, and Bi's in Bi₂Se₃ by over half.", "The gradient at Ni is less sure than the known error says. In our repeats of gradients over 0.3 × 10²¹ V/m² that passed our other checks, our DFT code's and VASP's sizes differed by over a quarter at 17 of 48 sites of Ni and 12 of 44 of Ir, against 4% of all others.", "The gradients are those of the magnetic state, whose order, uneven filling of the orbitals or slight distortion can give a site a gradient or an asymmetry that the structure's symmetry forbids. Where it makes a site's atoms differ, the largest is given. An NQR line leaves out the hyperfine field of that order, which would split it.", "The remaining notes are on the crystal's structure and ground state.", "r²SCAN can choose the wrong magnetic order, or give one to a crystal that really has none."], "caution": "The crystal's structure or ground state is in some doubt; see the notes after the results.", "structure": {"cell": {"a": 5.195, "c": 8.692}, "sites": [["Ni", "2b", 0, 0, 0], ["Sc", "2c", "1/3", "2/3", 0.25], ["I", "2d", "2/3", "1/3", 0.25], ["O", "12i", 0.0308, 0.3638, 0.6299]], "relaxed_in": "r²SCAN", "starting_structure": "a calculated one from the Alexandria database"}, "values": {"sites": {"Ni": {"Vzz_1e21_V_per_m2": -0.5, "asymmetry": 0.0, "isotope": "61Ni", "quadrupole_coupling_size_MHz": 1.98, "highest_NQR_line_MHz": 0.988}, "Sc": {"Vzz_1e21_V_per_m2": 3.73, "asymmetry": 0.0, "isotope": "45Sc", "quadrupole_coupling_size_MHz": 19.8, "highest_NQR_line_MHz": 4.25}, "I": {"Vzz_1e21_V_per_m2": 0.98, "asymmetry": 0.0, "Vzz_axis": "along c", "isotope": "127I", "quadrupole_coupling_size_MHz": 16.4, "highest_NQR_line_MHz": 4.91}, "O": {"Vzz_1e21_V_per_m2": 14.5, "asymmetry": 0.45, "isotope": "17O", "quadrupole_coupling_size_MHz": 9.0, "highest_NQR_line_MHz": 2.6}}}, "ground_state": {"method": "r²SCAN", "program": "our DFT code", "energy_above_hull_meV_per_atom": 96, "magnetic_order": "antiferromagnetic"}, "notes_on_the_results": {"notes": ["By Löwdin's projections, I's p orbital along the axis of Vzz holds 0.83 electrons, and the two across it 0.83 each on average. These counts move charge from anions to cations, so they compare only between sites with like neighbours, and to about 0.03 electron. In our tests an imbalance of under 0.2 electron followed the gradient poorly.", "The remaining notes are on the crystal's structure and ground state.", "Without a U, the gap in r²SCAN of a compound with moments on an open d shell can be several times too narrow."]}, "run_times": {"this_property": ["Our DFT code, r²SCAN single point with electric field gradients (18 atoms, 245 k-points, spin-polarised): 17 s on 16 vCPUs (Intel Xeon).", "Our DFT code, r²SCAN single point (18 atoms, 245 k-points, spin-polarised): 66 s on 16 vCPUs (Intel Xeon).", "Together these used 22 vCPU-minutes."]}}